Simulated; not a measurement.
{"formula": "MgSiP2", "space_group": "I-42d", "property": "self-trapping of a carrier as a small polaron", "of": {"carrier": "hole"}, "method": {"name": "r²SCAN supercell at one k-point, searched from several distortions in PBEsol, with the carrier's self-interaction avoided by taking its energy from an orbital of the distorted, neutral cell and its forces from a run with a twentieth of it, and corrected for the cell's size", "program": "VASP 6.6.1, with our DFT code for the permittivities, and pydefect 0.10.1 for the correction", "known_error": "In 34 cases in oxides and halides, of which only three were free holes, it agreed with measurement on whether a carrier traps itself."}, "notes": ["A starting distortion around a single atom was calculated for P, and for no other element.", "The remaining notes are on the crystal's structure and ground state.", "The gap in r²SCAN is typically 20 to 30% too narrow, by our tests."], "structure": {"cell": {"a": 5.722, "c": 10.192}, "sites": [["Mg", "4a", 0, 0, 0], ["Si", "4b", 0, 0, 0.5], ["P", "8d", 0.2927, 0.25, 0.125]], "relaxed_in": "r²SCAN", "starting_structure": "a calculated one from the Open Quantum Materials Database"}, "values": {"trapping_energy_eV": 0.0}, "ground_state": {"method": "r²SCAN", "program": "our DFT code", "energy_above_hull_meV_per_atom": 0, "magnetic_order": "none"}, "notes_on_the_results": {"notes": ["The supercell has 48 atoms, and its images lie 10.4 Å apart. In that cell, at one mean-value k-point, away from Γ, VASP relaxed one starting distortion with PBEsol, in which it never bound the hole, and then that one with r²SCAN. In r²SCAN, at that k-point, the undistorted cell's highest filled orbital is 88% on P, 6% on Si and 6% on Mg, counting only what lies within spheres about the atoms.", "No self-trapped hole was found. Held on a pair of P that were 3.71 Å apart, it costs 0.26 eV more than a free hole at the valence-band top, and is on the verge of spreading out. So the trapping energy is given as 0. A large polaron, wider than the cell, isn't ruled out."]}, "run_times": {"this_property": ["Our DFT code, r²SCAN single point (8 atoms, 75 k-points): 5 s on 4 vCPUs (AMD EPYC).", "Our DFT code, r²SCAN DFPT Γ-point phonons, permittivity and Born charges with their ground state (8 atoms, 5×5×5 k-mesh, 5×5×5 k-mesh for the density and further k-points of its own for the field's response): 1.8 min on 4 vCPUs (Intel Xeon).", "pydefect, finite-size charge corrections, 2 runs: 2 s each on 4 vCPUs (AMD EPYC)."]}}